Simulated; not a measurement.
{"formula": "YBiCu2O2S2", "space_group": "P4mm", "property": "surface energy and band edges", "of": {"face": "(1 0 3)", "terminations": ["half a plane of CuS, with O at 1.03 Å beneath it as cut", "half a plane of CuS, with O at 0.11 Å beneath it as cut"]}, "method": {"name": "r²SCAN on a slab", "program": "dft"}, "notes": ["The cut leaves half of one plane on each side, and a face that ends in a whole plane can have very different values.", "The cut breaks 7.3 Cu–S (2.36 to 2.42 Å), 3.7 Y–S (3.07 Å), 1.8 Bi–O (2.27 Å) and 1.8 Y–O (2.26 Å) bonds per nm², besides 7.3 Bi–S (3.23 Å) and 3.7 Cu–Cu (2.71 Å) contacts, for the two new faces together.", "The slab's two sides differ, so its energy and stress are their means, and any pair of numbers is in the order of the terminations.", "The slab is bare and stoichiometric. A learned potential (PET-OMat) chose its cut and starting positions, from which r²SCAN relaxed it, with its middle held.", "The values leave out spin–orbit coupling.", "The remaining notes are on the crystal's structure and ground state.", "r²SCAN binds monovalent Cu in oxides too weakly against divalent Cu and the metal, by about 0.1 eV for each Cu atom in our test against measurement. So it makes Cu₂O unstable against CuO and Cu, though the real one is stable.", "r²SCAN puts Cu's and Ag's filled d levels too high, so such a compound's gap is typically 0.6 to 1.1 eV too narrow, and can close.", "With spin–orbit coupling a gap in r²SCAN is usually too narrow, so it needn't be nearer the real one than the gap without."], "caution": "Some of these results are doubtful; see the notes after them.", "values": {"mean_surface_energy_J_per_m2": null, "ionisation_energy_eV": null, "electron_affinity_eV": null}, "structure": {"cell": {"a": 3.826, "c": 8.506}, "sites": [["Y", "1a", 0, 0, 0], ["Bi", "1b", 0.5, 0.5, 0.285], ["Cu", "2c", 0.5, 0, 0.6555], ["O", "2c", 0.5, 0, 0.1411], ["S", "1a", 0, 0, 0.4923], ["S", "1b", 0.5, 0.5, 0.8301]], "relaxed_in": "r²SCAN", "starting_structure": "a calculated one from the Open Quantum Materials Database", "slab": {"atoms": 128, "thickness_A": 18.2, "surface_cell": {"a": 7.65, "b": 14.29, "gamma": 90.0}}}, "ground_state": {"method": "r²SCAN", "program": "dft", "energy_above_hull_meV_per_atom": 25, "magnetic_order": "none"}, "notes_on_the_results": {"notes": ["More than 3.5 Å below the face, neighbouring atoms move 0.8 Å against each other as the slab relaxes, so it may no longer be a piece of this crystal. So its figures are unreliable, and none is given as a value."], "on_the_method": {"known_error": "None applies, since it gives no value."}}, "run_times": {"this_property": ["The learned potential PET-OMat, first guess at the structure, which DFT may not use (8 atoms): 11 s on 4 vCPUs (AMD EPYC).", "The learned potential PET-OMat, screening and relaxations of candidate slabs, 5 runs (at most 128 atoms): from 33 s (1 face) to 6.3 min (13 faces) on 16 vCPUs, summing to 11 min.", "r²SCAN single point, 24 runs: from 19 s (16 atoms, 800 k-points) to 8.5 min (64 atoms, 60 k-points, cell with vacuum) on 16 vCPUs (Intel Xeon), summing to 47 min.", "r²SCAN single point, 16 runs: from 11 s (8 atoms, 126 k-points) to 2.3 min (8 atoms, 1,725 k-points) on 4 vCPUs (Intel Xeon), summing to 13 min.", "r²SCAN relaxation in a fixed cell, 9 runs (cell with vacuum): from 13 s (24 atoms, 10 k-points, 5 steps) to 11 min (128 atoms, 6 k-points, 12 steps) on 16 vCPUs (Intel Xeon), summing to 23 min.", "r²SCAN single point with band energies, 4 runs (cell with vacuum): from 1.9 min (40 atoms, 32 k-points, bands at 26 k-points) to 9.6 min (128 atoms, 8 k-points, bands at 14 k-points) on 16 vCPUs (Intel Xeon), summing to 21 min.", "r²SCAN single point with band energies, 2 runs (8 atoms, bands at 1 k-point): 10 s (128 k-points) and 10 s (64 k-points) on 4 vCPUs (Intel Xeon).", "HSE06 single point with band energies (8 atoms, 128 k-points, bands at 1 k-point): 19 s on 16 vCPUs (AMD EPYC).", "HSE06 single point, 3 runs (cell with vacuum): from 58 s (24 atoms, 10 k-points) to 9.7 min (40 atoms, 12 k-points) on 16 vCPUs (Intel Xeon), summing to 12 min.", "Together these used 31 vCPU-hours.", "These runs were for 8 cuts of its faces together."]}}